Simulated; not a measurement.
{"formula": "CaMgAuGa", "space_group": "Amm2", "property": "relaxed structure and formation energy", "method": {"name": "r²SCAN", "program": "our DFT code", "known_error": "On alloys and other crystals with few anions or none in our tests, it missed measured formation enthalpies by 0.05 eV per atom and volumes by 1.5% on average. Its competing phases and elements may have used any of our builds. Put on one zero, their energies agreed within 0.13 meV per atom in nine of ten, but about one magnetic run in fifty ended in another state."}, "notes": ["A learned potential took the relaxation's first steps, and DFT finished it. No distortion of lower symmetry was looked for, except any that an order of spins or orbitals brings, so the crystal may be unstable against one.", "The values with spin–orbit coupling rest on a further run, with no atom moved. All the others leave it out. In our tests on six compounds, our DFT code and VASP differed by 0.01 eV per atom on average in the coupling's effect on the formation energy.", "The hull is built from a list of measured and predicted phases of these elements, in the same method. Most of those were relaxed by a learned potential and then loosely by DFT, which in a few left the potential's cell as it was.", "In our tests the cohesive energies of 22 transition metals missed by 0.4 eV per atom on average, and a compound carries its elements' errors in proportion.", "The states at the Fermi level are averaged over about 0.1 eV.", "A label such as Ca1 counts that element's sites, in the structure's order.", "The formation energy is relative to fcc Ca, hcp Mg, fcc Au and α-Ga.", "Our list of phases has no other structure of this formula, so none was compared."], "structure": {"cell": {"a": 7.571, "b": 4.389, "c": 10.345}, "sites": [["Ca", "2a", 0, 0, 0], ["Ca", "2b", 0.5, 0, 0.1361], ["Mg", "4c", 0.1999, 0, 0.717], ["Au", "2a", 0, 0, 0.2887], ["Au", "2b", 0.5, 0, 0.8548], ["Ga", "4c", 0.309, 0, 0.4267]], "relaxed_in": "r²SCAN", "before_relaxation": {"source": "a calculated one from the Open Quantum Materials Database", "space_group": "Amm2", "cell": {"a": 7.59, "b": 4.456, "c": 10.354}, "sites": [["Ca", "2a", 0, 0, 0], ["Ca", "2b", 0.5, 0, 0.1436], ["Mg", "4c", 0.1995, 0, 0.716], ["Au", "2a", 0, 0, 0.2893], ["Au", "2b", 0.5, 0, 0.8595], ["Ga", "4c", 0.3075, 0, 0.4336]]}}, "values": {"formation_energy_eV_per_atom": -0.579, "energy_above_hull_meV_per_atom": 65, "cohesive_energy_eV_per_atom": 3.09, "band_gap_eV": 0.0, "states_at_fermi_level_per_eV_per_atom": 0.36, "unenhanced_sommerfeld_coefficient_mJ_per_K2_per_mol_of_atoms": 0.84, "density_g_per_cm3": 6.4, "volume_Å3_per_atom": 21.49, "magnetic_order": "none", "formation_energy_with_spin_orbit_eV_per_atom": -0.598, "band_gap_with_spin_orbit_eV": 0.0, "states_at_fermi_level_with_spin_orbit_per_eV_per_atom": 0.36, "dimensions_of_bonding": 3, "is_polar": true, "nearest_neighbours_Å": {"Mg–Au": 2.68, "Au–Ga": 2.73, "Ca–Au": 2.91}, "neighbours": {"Ca1": "3 Au (1 at 2.99 and 2 at 3.10 Å), 6 Mg (2 at 3.30 and 4 at 3.49 Å) and 4 Ga at 3.30 Å", "Ca2": "3 Au (1 at 2.91 and 2 at 3.15 Å), 4 Mg at 3.27 Å and 6 Ga (2 at 3.34 and 4 at 3.41 Å)", "Mg": "3 Au (1 at 2.68 and 2 at 2.77 Å), 1 Mg at 3.03 Å, 3 Ga (1 at 3.11 and 2 at 3.19 Å) and 5 Ca (2 at 3.27, 1 at 3.30 and 2 at 3.49 Å)", "Au1": "2 Ga at 2.74 Å, 4 Mg at 2.77 Å and 3 Ca (1 at 2.99 and 2 at 3.10 Å)", "Au2": "2 Mg at 2.68 Å, 4 Ga at 2.73 Å and 3 Ca (1 at 2.91 and 2 at 3.15 Å)", "Ga": "3 Au (2 at 2.73 and 1 at 2.74 Å), 1 Ga at 2.89 Å, 3 Mg (1 at 3.11 and 2 at 3.19 Å) and 5 Ca (2 at 3.30, 1 at 3.34 and 2 at 3.41 Å)"}, "lowest_mixture_of_other_formulas": [{"formula": "Ca2Mg12Au7", "space_group": "P-6", "share_of_atoms": 0.35, "formation_energy_eV_per_atom": -0.562, "structure_is_from": "Alexandria"}, {"formula": "CaGa2", "space_group": "P6_3/mmc", "share_of_atoms": 0.25, "formation_energy_eV_per_atom": -0.601, "structure_is_from": "the Materials Project"}, {"formula": "CaAuGa", "space_group": "Imm2", "share_of_atoms": 0.25, "formation_energy_eV_per_atom": -0.776, "structure_is_by_analogy": true}, {"formula": "CaMgAu", "space_group": "Pnma", "share_of_atoms": 0.15, "formation_energy_eV_per_atom": -0.685, "structure_is_from": "OQMD"}], "energy_above_that_mixture_meV_per_atom": 65}, "notes_on_the_results": {"notes": ["The CaAuGa in the mixture lies 7 meV per atom below a measured form, which is in space group Pnma (COD 1510615).", "No moments survive from a start with parallel spins."]}, "run_times": {"relaxation_and_ground_state": ["The learned potential PET-MAD, first guess at the structure, which DFT may not use (8 atoms): 7 s on 4 vCPUs (AMD EPYC).", "Our DFT code, r²SCAN single point, 4 runs (8 atoms): from 11 s (240 k-points, light settings) to 38 s (540 k-points) on 4 vCPUs (Intel Xeon), summing to 89 s.", "Our DFT code, r²SCAN relaxation, 2 runs (8 atoms, 4 steps): 12 s (240 k-points) and 17 s (540 k-points) on 16 vCPUs (Intel Xeon).", "Our DFT code, r²SCAN single point with band energies (8 atoms, 300 k-points, bands at 244 k-points): 15 s on 16 vCPUs (Intel Xeon).", "Our DFT code, r²SCAN single point with density of states (8 atoms, 108 k-points, 864-point k-mesh for the density of states): 26 s on 4 vCPUs (Intel Xeon).", "Our DFT code, r²SCAN+SOC single point with density of states (8 atoms, 108 k-points, 864-point k-mesh for the density of states): 36 s on 16 vCPUs (Intel Xeon).", "Together these used 29 vCPU-minutes."]}}